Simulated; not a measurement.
{"formula": "LaRhO3", "space_group": "Pnma", "property": "the gap and the moments in a hybrid functional", "method": {"name": "a hybrid functional, starting from the crystal as relaxed in r²SCAN", "program": "dft", "settings": {"hybrid": "r2SCAN0"}, "run_in": "r²SCAN0", "as_run": ["The DFT code calculated the crystal as relaxed in r²SCAN, with no atom moved, in r²SCAN0, which has 25% exact exchange at every range, with the rest of exchange and correlation from r²SCAN."], "in_general": "Bands and any moments are made self-consistent in the hybrid from the ground state's magnetic order, with atoms held and without spin–orbit coupling. The less a crystal screens, the more exact exchange it needs. In our tests against 125 nonmagnetic solids' measured gaps, HSE06 was mostly nearer where PBE0 gave under 5 eV, which averaged 0.5 too wide. PBE0 was nearer above. Beyond 6.5 eV both fell short. The DFT code gives the levels and the moments, and our own scripts find the band edges among them."}, "notes": ["The DFT code calculated the crystal as relaxed in r²SCAN, with no atom moved, in r²SCAN0, which has 25% exact exchange at every range, with the rest of exchange and correlation from r²SCAN."], "structure": {"cell": {"a": 5.751, "b": 7.904, "c": 5.516}, "sites": [["La", "4c", 0.0616, 0.25, 0.4843], ["Rh", "4a", 0, 0, 0], ["O", "4c", 0.4759, 0.25, 0.5966], ["O", "8d", 0.2004, 0.5493, 0.6951]], "relaxed_in": "r²SCAN", "starting_structure": "a measured one from the Crystallography Open Database"}, "values": {"band_gap_by_r²SCAN0_in_eV": 3.2}, "notes_on_the_results": {"notes": ["Band gap (r²SCAN0): 3.20 eV, direct, at Γ. r²SCAN's own gap is 0.84 eV, and direct."]}, "run_times": {"this_calculation": ["r²SCAN0 single point (20 atoms, 64 k-points): 51 s on 16 vCPUs (AMD EPYC).", "r²SCAN0 single point with band energies (20 atoms, 64 k-points, bands at 1 k-point): 46 s on 16 vCPUs (AMD EPYC).", "Together these used 26 vCPU-minutes."]}}